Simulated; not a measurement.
{"formula": "Bi2MgVO6", "space_group": "P2_1/c", "property": "magnetic ordering temperature, exchange couplings and magnons", "method": {"name": "r²SCAN+U (U = 1 eV on V) fit to collinear orders' energies, with a classical Monte Carlo", "program": "The DFT code and UppASD 6.0.2", "known_error": "On oxides and fluorides with a U it was mostly too low, and came within a quarter of the measured ordering temperature for 7 of 9 in our first test but only 1 of 11 in a second, where it gave 0.1 to 2 times the measured one, and it was far too high for a ferromagnetic iodide."}, "notes": ["The couplings are from the energies of collinear orders, with the relaxed crystal held. 17 runs were made, in cells of up to 40 atoms. The k-meshes have 18 to 36 points.", "The Curie–Weiss temperature is much rougher than an ordering temperature, and can have the wrong sign where couplings compete.", "A coupling's neighbours are the number of such pairs that an atom of its first site has, on average.", "With the same couplings, quantum spins S would have mean-field and Curie–Weiss temperatures (S + 1)/S times as large as these classical ones.", "With a U the couplings and magnons may still be too strong. Classical spins order too low, which can hide that in the temperature.", "The values leave out spin–orbit coupling.", "The remaining notes are on the crystal's structure and ground state.", "r²SCAN+U can choose the wrong magnetic order, or give one to a crystal that really has none.", "A U can give moments to a compound with one d electron that really has none, as it does the metal SrVO₃, and VO₂, whose ions really pair."], "caution": "Some of these results are doubtful; see the notes after them.", "values": {"curie_temperature_K": 14, "mean_field_temperature_K": 18, "curie_weiss_temperature_K": 18, "model_keeps_the_order": true, "magnon_bandwidth_meV": 16, "spin_wave_stiffness_meV_Å2": 43, "exchange_stiffness_pJ_per_m": 0.14, "mean_spins_with_what_they_induce_μB": {"V": 1.0}, "chief_couplings": [{"pair": "V–V", "distance_Å": 5.38, "neighbours": 2, "J_meV": 0.15}, {"pair": "V–V", "distance_Å": 5.55, "neighbours": 4, "J_meV": 0.22}, {"pair": "V–V", "distance_Å": 5.57, "neighbours": 4, "J_meV": 0.82}, {"pair": "V–V", "distance_Å": 5.69, "neighbours": 2, "J_meV": 0.14}]}, "structure": {"cell": {"a": 5.38, "b": 5.692, "c": 9.525, "beta": 124}, "sites": [["Bi", "4e", 0.225, 0.061, 0.7284], ["Mg", "2a", 0, 0, 0], ["V", "2d", 0.5, 0, 0.5], ["O", "4e", 0.1677, 0.0341, 0.2545], ["O", "4e", 0.2087, 0.6832, 0.0245], ["O", "4e", 0.3611, 0.2309, 0.0457]], "relaxed_in": "r²SCAN+U (U = 1 eV on V)", "starting_structure": "a calculated one from the Alexandria database"}, "ground_state": {"method": "r²SCAN+U", "program": "dft", "energy_above_hull_meV_per_atom": 54, "magnetic_order": "ferromagnetic"}, "notes_on_the_results": {"notes": ["They are fitted to E = −Σ J e·e over pairs of unit vectors, so a positive J favours parallel spins. There are 6 couplings, out to 7.9 Å, which take in those of longer bonds. Of the couplings, 2 are too small to tell from none, and taken as none. The fit has no separate term for one bond within that reach, at 7.83 Å, so its coupling is either missing or taken in by others. The fit misses the energies by 0.02 meV per spin, where those energies span 4.1 meV per spin.", "All of one atom's couplings add up to: V +4.70 meV.", "In the model this order is stable against every small turn, so no spiral, canting or other order lies lower.", "The magnons are from linear spin-wave theory without anisotropy. Their stiffness is the geometric mean of three principal values that run from 23 to 80 meV Å²."]}, "run_times": {"this_property": ["r²SCAN+U single point, 16 runs (spin-polarised): from 12 s to 24 s (both of those: 40 atoms, 24 k-points) on 16 vCPUs (AMD EPYC), summing to 4.8 min.", "r²SCAN+U single point (20 atoms, 36 k-points, spin-polarised): 18 s on 4 vCPUs (AMD EPYC).", "UppASD, classical Heisenberg Monte Carlo temperature scan with the model's ground state and spin waves (2 spins and 12 couplings per cell, supercells of some thousands of spins): 12 s on 16 vCPUs (Intel Xeon).", "Together these used 81 vCPU-minutes."]}}